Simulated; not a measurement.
{"material": "Sr(001) on Al-ended Ti₂AlC(0001) (211 MAX structure)", "family": "metal films on conducting carbides and nitrides", "design": {"metal": "Sr(001)", "substrate": "Ti2AlC(0001):Al"}, "interface": "Sr(001) on Al-ended Ti₂AlC(0001) (211 MAX structure)", "metal_structure": "fcc", "model": "A clean film on a clean face, at 0 K. It is strained to a common cell with at least six of its atoms to a layer, and never to a smaller one or a multiple of that, even where the two lattices match, so it usually meets the face at many different sites. The work of adhesion is the work to part them, or twice the metal's surface energy if that is less. The contact angle follows from it by the Young–Dupré equation.", "method": "r²SCAN+rVV10 with PAW at 450 eV, in the DFT code. The learned potential PET-MAD searched for the face's reconstruction and the film's placing, and DFT relaxed the lowest that it found, with the ceramic's lower half held and the film's outer layers rigid. There is no dipole correction. Each material's crystal and surface energy, and an insulator's band edges, were calculated once beforehand, and aren't among this design's timed runs.", "check_against_measurements": {"summary": "The work of adhesion was compared with published wetting, mostly read at second hand (Samsonov 1980, Xiao 1996, Nicholas 1998, Frage 2002, and others). Nearly all is of liquid drops, whose works were divided by 0.78, the median ratio of the liquids' measured tensions to the calculated surface energies. Only six pairs on these crystals were scored, too few for a verdict. Changes between Ag, Cu, Co and Ni on TiN were 0.89 J/m² off, against 1.68 for predicting none. The one change of substrate was 2.7 J/m² off, against a single doubtful angle for Co on ZrN, so the least change is supported only for a change of metal. On TiN and TiC, Ag, Cu, Co and Sn came out 0.5 to 1.2 J/m² too high. Pairs that reacted in the laboratory or were disputed were left out, though some are allowed here, such as Co on TiC. The angle was not scored, and the height is unchecked. Those six are all on the rock salt structure. Two that were found later, Cu on Mo₂C and Ag on Ti₂SnC, were missed by 0.1 and 0.2 J/m². The second was calculated to wet fully, so its value is just twice silver's surface energy. The other structures are unchecked, as are films of Sb, Bi and compounds.", "properties": {"work of adhesion": {"bar": "missed, with an error in a change of 1.30 J/m² where at most 0.45 was allowed, on 4 independent changes where 8 were needed", "least_change_taken_as_resolved": "1.5 J/m²"}}}, "warnings": ["This face's ending names its highest atoms, or an ionic crystal's highest cation, which needn't make up its whole outer plane."], "work_of_adhesion_J_per_m2": 0.84, "work_to_part_J_per_m2": 1.12, "work_to_part_before_sides_relax_J_per_m2": 1.24, "work_to_part_by_PET_MAD_J_per_m2": 1.2, "given_back_as_sides_relax_J_per_m2": {"film": 0.02, "ceramic": 0.1}, "contact_angle_degrees": 0, "metal_surface_energy_J_per_m2": 0.42, "ceramic_surface_energy_mean_of_both_faces_J_per_m2": 2.33, "first_layer_above_highest_ceramic_atom_angstrom": 2.71, "first_layer_to_nearest_ceramic_atom": {"Sr–Al": {"least_angstrom": 3.11, "mean_angstrom": 3.24, "film_atoms": 6, "film_atoms_near_the_least": 6, "near_means_within_angstrom": 0.35}, "Sr–Ti": {"least_angstrom": 5.1, "mean_angstrom": 5.23, "film_atoms": 6, "film_atoms_near_the_least": 6, "near_means_within_angstrom": 0.35}, "Sr–C": {"least_angstrom": 6.24, "mean_angstrom": 6.38, "film_atoms": 6, "film_atoms_near_the_least": 6, "near_means_within_angstrom": 0.35}}, "in_the_top_angstrom_of_a_cell_of_the_bare_face": "1 Al", "area_angstrom2": 112.7, "film_principal_strains": [0.0537, -0.0307], "angle_as_laid_between_film_shortest_in_plane_bond_and_face_shortest_repeat_degrees": 12.2, "k_mesh": [4, 2, 1], "crystals": ["Ti₂AlC is indexed in P63/mmc, with a = 3.049 Å, c = 13.687 Å, as DFT relaxed it. It started from the Materials Project's entry mp-12990, which PET-MAD relaxed first."], "structure_relaxed_by_PET_MAD": {"cell_angstrom": [[3.049, 5.282, 0.0], [-16.772, 7.923, 0.0], [0.0, 0.0, 34.518]], "elements": ["Al", "Al", "Al", "Al", "Al", "Al", "Al", "Al", "Al", "Al", "Al", "Al", "Al", "Al", "Ti", "Ti", "Ti", "Ti", "Ti", "Ti", "Ti", "Ti", "Ti", "Ti", "Ti", "Ti", "Ti", "Ti", "C", "C", "C", "C", "C", "C", "C", "C", "C", "C", "C", "C", "C", "C", "Ti", "Ti", "Ti", "Ti", "Ti", "Ti", "Ti", "Ti", "Ti", "Ti", "Ti", "Ti", "Ti", "Ti", "Al", "Al", "Al", "Al", "Al", "Al", "Al", "Al", "Al", "Al", "Al", "Al", "Al", "Al", "Ti", "Ti", "Ti", "Ti", "Ti", "Ti", "Ti", "Ti", "Ti", "Ti", "Ti", "Ti", "Ti", "Ti", "C", "C", "C", "C", "C", "C", "C", "C", "C", "C", "C", "C", "C", "C", "Ti", "Ti", "Ti", "Ti", "Ti", "Ti", "Ti", "Ti", "Ti", "Ti", "Ti", "Ti", "Ti", "Ti", "Sr", "Sr", "Sr", "Sr", "Sr", "Sr", "Sr", "Sr", "Sr", "Sr", "Sr", "Sr", "Sr", "Sr", "Sr", "Sr", "Sr", "Sr", "Sr", "Sr", "Sr", "Sr", "Sr", "Sr"], "positions_angstrom": [[-15.152, 8.672, 16.913], [-12.169, 8.786, 17.006], [-13.579, 11.445, 16.884], [-10.708, 11.396, 16.689], [-10.703, 6.159, 16.978], [-7.662, 6.108, 17.011], [-9.221, 8.964, 16.807], [-6.372, 8.753, 16.855], [-5.969, 3.569, 17.004], [-3.013, 3.404, 16.957], [-4.661, 6.416, 16.895], [-1.595, 6.117, 16.961], [-1.368, 0.824, 16.878], [-0.038, 3.582, 16.976], [-13.702, 9.673, 14.631], [-10.695, 9.676, 14.58], [-12.197, 12.321, 14.586], [-12.198, 7.04, 14.616], [-9.155, 7.051, 14.659], [-6.131, 7.04, 14.63], [-7.65, 9.701, 14.605], [-7.639, 4.384, 14.689], [-4.568, 4.412, 14.682], [-1.523, 4.39, 14.658], [-3.047, 7.052, 14.658], [-3.042, 1.739, 14.674], [0.019, 1.755, 14.649], [1.54, 4.389, 14.646], [-12.204, 10.561, 13.436], [-9.157, 10.566, 13.439], [-13.719, 7.921, 13.451], [-10.672, 7.912, 13.458], [-7.636, 7.922, 13.469], [-4.58, 7.92, 13.498], [-9.147, 5.281, 13.492], [-6.106, 5.271, 13.509], [-3.05, 5.281, 13.507], [0.003, 5.275, 13.499], [-4.569, 2.641, 13.511], [-1.523, 2.632, 13.501], [1.53, 2.635, 13.484], [-0.004, 0.001, 13.465], [-15.252, 8.807, 12.318], [-12.201, 8.796, 12.305], [-13.734, 11.443, 12.314], [-10.676, 11.444, 12.296], [-10.665, 6.157, 12.317], [-7.624, 6.149, 12.342], [-9.149, 8.793, 12.309], [-6.096, 8.8, 12.335], [-6.098, 3.518, 12.356], [-3.052, 3.518, 12.355], [-4.577, 6.156, 12.35], [-1.526, 6.16, 12.352], [-1.532, 0.881, 12.339], [-0.005, 3.518, 12.343], [-13.722, 9.683, 10.059], [-10.673, 9.683, 10.059], [-12.198, 12.324, 10.059], [-12.198, 7.042, 10.059], [-9.148, 7.042, 10.059], [-6.099, 7.042, 10.059], [-7.624, 9.683, 10.059], [-7.624, 4.401, 10.059], [-4.574, 4.401, 10.059], [-1.525, 4.401, 10.059], [-3.049, 7.042, 10.059], [-3.049, 1.761, 10.059], [0.0, 1.761, 10.059], [1.525, 4.401, 10.059], [-15.248, 8.802, 7.792], [-12.198, 8.802, 7.792], [-13.723, 11.443, 7.792], [-10.674, 11.443, 7.792], [-10.674, 6.161, 7.792], [-7.624, 6.161, 7.792], [-9.149, 8.802, 7.792], [-6.1, 8.802, 7.792], [-6.1, 3.52, 7.792], [-3.05, 3.52, 7.792], [-4.575, 6.161, 7.792], [-1.525, 6.161, 7.792], [-1.525, 0.88, 7.792], [-0.001, 3.52, 7.792], [-12.198, 10.563, 6.618], [-9.149, 10.563, 6.618], [-13.723, 7.922, 6.618], [-10.674, 7.922, 6.618], [-7.624, 7.922, 6.618], [-4.575, 7.922, 6.618], [-9.149, 5.281, 6.618], [-6.099, 5.281, 6.618], [-3.05, 5.281, 6.618], [-0.001, 5.281, 6.618], [-4.575, 2.641, 6.618], [-1.525, 2.641, 6.618], [1.524, 2.641, 6.618], [3.049, 5.281, 6.618], [-13.723, 9.683, 5.5], [-10.674, 9.683, 5.5], [-12.198, 12.324, 5.5], [-12.198, 7.042, 5.5], [-9.149, 7.042, 5.5], [-6.099, 7.042, 5.5], [-7.624, 9.683, 5.5], [-7.624, 4.401, 5.5], [-4.575, 4.401, 5.5], [-1.525, 4.401, 5.5], [-3.05, 7.042, 5.5], [-3.05, 1.761, 5.5], [-0.0, 1.761, 5.5], [1.524, 4.401, 5.5], [-16.385, 14.448, 19.749], [-12.008, 15.761, 19.664], [-21.704, 17.045, 19.709], [-17.438, 18.361, 19.7], [-27.336, 19.776, 19.695], [-23.011, 20.929, 19.721], [-14.711, 17.051, 22.933], [-13.431, 13.098, 22.89], [-20.258, 19.687, 22.924], [-19.025, 15.73, 22.943], [-25.866, 22.353, 22.892], [-24.584, 18.371, 22.91], [-16.215, 14.413, 25.985], [-11.895, 15.733, 25.985], [-21.806, 17.054, 25.985], [-17.486, 18.374, 25.985], [-27.396, 19.695, 25.985], [-23.076, 21.015, 25.985], [-14.69, 17.054, 29.018], [-13.42, 13.092, 29.018], [-20.281, 19.695, 29.018], [-19.01, 15.733, 29.018], [-25.872, 22.336, 29.018], [-24.601, 18.374, 29.018]]}, "structure_relaxed_by_DFT": {"cell_angstrom": [[3.049, 5.282, 0.0], [-16.772, 7.923, 0.0], [0.0, 0.0, 34.518]], "elements": ["Al", "Al", "Al", "Al", "Al", "Al", "Al", "Al", "Al", "Al", "Al", "Al", "Al", "Al", "Ti", "Ti", "Ti", "Ti", "Ti", "Ti", "Ti", "Ti", "Ti", "Ti", "Ti", "Ti", "Ti", "Ti", "C", "C", "C", "C", "C", "C", "C", "C", "C", "C", "C", "C", "C", "C", "Ti", "Ti", "Ti", "Ti", "Ti", "Ti", "Ti", "Ti", "Ti", "Ti", "Ti", "Ti", "Ti", "Ti", "Al", "Al", "Al", "Al", "Al", "Al", "Al", "Al", "Al", "Al", "Al", "Al", "Al", "Al", "Ti", "Ti", "Ti", "Ti", "Ti", "Ti", "Ti", "Ti", "Ti", "Ti", "Ti", "Ti", "Ti", "Ti", "C", "C", "C", "C", "C", "C", "C", "C", "C", "C", "C", "C", "C", "C", "Ti", "Ti", "Ti", "Ti", "Ti", "Ti", "Ti", "Ti", "Ti", "Ti", "Ti", "Ti", "Ti", "Ti", "Sr", "Sr", "Sr", "Sr", "Sr", "Sr", "Sr", "Sr", "Sr", "Sr", "Sr", "Sr", "Sr", "Sr", "Sr", "Sr", "Sr", "Sr", "Sr", "Sr", "Sr", "Sr", "Sr", "Sr"], "positions_angstrom": [[-15.14, 8.634, 16.904], [-12.164, 8.794, 17.061], [-13.566, 11.469, 16.874], [-10.712, 11.404, 16.713], [-10.67, 6.132, 16.984], [-7.651, 6.116, 17.033], [-9.235, 8.957, 16.796], [-6.406, 8.771, 16.822], [-5.926, 3.556, 17.031], [-3.002, 3.366, 16.926], [-4.665, 6.511, 16.898], [-1.567, 6.132, 16.916], [-1.403, 0.858, 16.862], [-0.084, 3.642, 16.995], [-13.705, 9.68, 14.63], [-10.695, 9.685, 14.576], [-12.196, 12.325, 14.579], [-12.199, 7.045, 14.626], [-9.149, 7.056, 14.656], [-6.128, 7.046, 14.627], [-7.653, 9.704, 14.596], [-7.637, 4.385, 14.701], [-4.556, 4.418, 14.692], [-1.521, 4.396, 14.645], [-3.038, 7.054, 14.652], [-3.038, 1.743, 14.655], [0.024, 1.76, 14.653], [1.54, 4.396, 14.642], [-12.208, 10.564, 13.436], [-9.161, 10.574, 13.443], [-13.717, 7.928, 13.455], [-10.674, 7.915, 13.465], [-7.637, 7.927, 13.47], [-4.578, 7.926, 13.503], [-9.143, 5.285, 13.497], [-6.104, 5.272, 13.521], [-3.049, 5.288, 13.508], [0.006, 5.277, 13.49], [-4.565, 2.65, 13.508], [-1.519, 2.636, 13.496], [1.532, 2.64, 13.491], [-0.004, 0.008, 13.467], [-15.248, 8.813, 12.325], [-12.2, 8.798, 12.313], [-13.735, 11.446, 12.32], [-10.675, 11.451, 12.304], [-10.664, 6.163, 12.327], [-7.624, 6.151, 12.352], [-9.152, 8.798, 12.317], [-6.094, 8.806, 12.345], [-6.098, 3.526, 12.367], [-3.051, 3.526, 12.357], [-4.577, 6.16, 12.361], [-1.526, 6.166, 12.352], [-1.528, 0.885, 12.341], [0.001, 3.52, 12.346], [-13.722, 9.683, 10.059], [-10.673, 9.683, 10.059], [-12.198, 12.324, 10.059], [-12.198, 7.042, 10.059], [-9.148, 7.042, 10.059], [-6.099, 7.042, 10.059], [-7.624, 9.683, 10.059], [-7.624, 4.401, 10.059], [-4.574, 4.401, 10.059], [-1.525, 4.401, 10.059], [-3.049, 7.042, 10.059], [-3.049, 1.761, 10.059], [0.0, 1.761, 10.059], [1.525, 4.401, 10.059], [-15.248, 8.802, 7.792], [-12.198, 8.802, 7.792], [-13.723, 11.443, 7.792], [-10.674, 11.443, 7.792], [-10.674, 6.161, 7.792], [-7.624, 6.161, 7.792], [-9.149, 8.802, 7.792], [-6.1, 8.802, 7.792], [-6.1, 3.52, 7.792], [-3.05, 3.52, 7.792], [-4.575, 6.161, 7.792], [-1.525, 6.161, 7.792], [-1.525, 0.88, 7.792], [-0.001, 3.52, 7.792], [-12.198, 10.563, 6.618], [-9.149, 10.563, 6.618], [-13.723, 7.922, 6.618], [-10.674, 7.922, 6.618], [-7.624, 7.922, 6.618], [-4.575, 7.922, 6.618], [-9.149, 5.281, 6.618], [-6.099, 5.281, 6.618], [-3.05, 5.281, 6.618], [-0.001, 5.281, 6.618], [-4.575, 2.641, 6.618], [-1.525, 2.641, 6.618], [1.524, 2.641, 6.618], [3.049, 5.281, 6.618], [-13.723, 9.683, 5.5], [-10.674, 9.683, 5.5], [-12.198, 12.324, 5.5], [-12.198, 7.042, 5.5], [-9.149, 7.042, 5.5], [-6.099, 7.042, 5.5], [-7.624, 9.683, 5.5], [-7.624, 4.401, 5.5], [-4.575, 4.401, 5.5], [-1.525, 4.401, 5.5], [-3.05, 7.042, 5.5], [-3.05, 1.761, 5.5], [-0.0, 1.761, 5.5], [1.524, 4.401, 5.5], [-16.346, 14.402, 19.817], [-11.959, 15.724, 19.722], [-21.77, 16.983, 19.753], [-17.418, 18.332, 19.711], [-27.401, 19.712, 19.802], [-23.022, 20.978, 19.802], [-14.699, 17.041, 22.946], [-13.436, 13.088, 22.917], [-20.257, 19.676, 22.93], [-19.017, 15.727, 22.945], [-25.884, 22.342, 22.901], [-24.59, 18.371, 22.934], [-16.214, 14.416, 25.975], [-11.894, 15.737, 25.975], [-21.805, 17.057, 25.975], [-17.485, 18.378, 25.975], [-27.396, 19.698, 25.975], [-23.076, 21.018, 25.975], [-14.69, 17.057, 29.008], [-13.419, 13.096, 29.008], [-20.28, 19.698, 29.008], [-19.01, 15.737, 29.008], [-25.871, 22.339, 29.008], [-24.6, 18.378, 29.008]]}, "work_of_adhesion_is_capped": "The calculated work to part is larger than the metal's own work of cohesion, so the work of adhesion is the latter. The work to part is the interface's, and a margin of under about 0.1 J/m² doesn't settle which would break first.", "run_times": ["search of a film's placings with PET-MAD (136 atoms): 114 s on 16 vCPUs (AMD EPYC).", "r²SCAN+rVV10 relaxation of a slab, 5 runs (24 to 136 atoms): 33 to 478 s each on 16 vCPUs (AMD EPYC, Intel Xeon)."]}